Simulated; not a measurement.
{"formula": "Rb2NaNiF6", "space_group": "I4/mmm", "property": "effective masses", "method": {"name": "r²SCAN+U without spin–orbit coupling or phonons, as the bare bands' conductivity masses, averaged over each edge's carriers at 300 K", "program": "The DFT code and BoltzTraP2 26.3.1", "known_error": "We have no test on magnets or on bands as narrow as its electrons' and holes', whose masses depend strongly on the functional and the U, and whose real carriers often hop as small polarons."}, "notes": ["A carrier's mass is the harmonic mean over directions.", "The distance to the next band is the least at one k-point, among the states within 0.1 eV of the edge.", "A density-of-states mass is that of one band with both spins which would hold as many carriers.", "The moments are held in their order, which a real crystal may have lost at 300 K. Another order, even of nearly the same energy, can halve or double a heavy mass.", "Values are capped at 50 mₑ. A heavier mass is only rough, and the interpolation's noise can make it far too light.", "These masses can depend strongly on the U, and with the same U two codes differed by a quarter in one of our tests. Real carriers in such a crystal may hop as small polarons, which are left out.", "Coordinates of k are in the reciprocal axes of the conventional cell.", "The remaining notes are on the crystal's structure and ground state.", "In our tests on five chlorides and bromides, the gap in r²SCAN with a U was up to 1.5 eV too narrow. We have tested no fluoride, whose gap may be several eV too narrow.", "r²SCAN+U can choose the wrong magnetic order, or give one to a crystal that really has none.", "With a U, an order of the d orbitals can distort a crystal far more than it really does."], "caution": "Some of these results are doubtful; see the notes after them.", "values": {"electron_mass_mₑ": 5.1, "electron_masses_by_direction_mₑ": {"in the ab plane": 3.5, "along c": "over 50"}, "electron_density_of_states_mass_mₑ": 5.0, "effective_density_of_conduction_states_at_300_K_per_cm3": 2.8e+20, "conduction_bottom_at": "zone-boundary point k = (0.5, 0.5, 0.5)", "distance_to_the_next_conduction_band_of_its_spin_eV": "over 5", "distance_to_the_conduction_bottom_of_the_other_spin_eV": 1.51, "hole_mass_mₑ": 8.6, "hole_masses_by_direction_mₑ": {"in the ab plane": 13, "along c": 5.2}, "hole_density_of_states_mass_mₑ": 5.8, "effective_density_of_valence_states_at_300_K_per_cm3": 3.5e+20, "valence_top_at": "Γ", "distance_to_the_next_valence_band_of_its_spin_eV": 0.86, "distance_to_the_valence_top_of_the_other_spin_eV": 0.8}, "structure": {"cell": {"a": 5.827, "c": 8.525}, "sites": [["Rb", "4d", 0, 0.5, 0.25], ["Na", "2a", 0, 0, 0], ["Ni", "2b", 0, 0, 0.5], ["F", "4e", 0, 0, 0.2641], ["F", "8h", 0.2786, 0.2786, 0]], "relaxed_in": "r²SCAN+U (U = 2.4 eV on Ni)", "starting_structure": "a calculated one from the Materials Project"}, "ground_state": {"method": "r²SCAN+U", "program": "dft", "energy_above_hull_meV_per_atom": 0, "magnetic_order": "ferromagnetic", "kind_of_order_is_decided_in_this_method": false}, "notes_on_the_results": {"notes": ["Electrons, whose edge lies at the zone-boundary point k = (0.5, 0.5, 0.5): 3.47 mₑ in the ab plane and 110 along c, with a harmonic mean of 5.12. Their density-of-states mass, that of one band with both spins which would hold as many carriers as all their valleys do, is 5.03 mₑ. At the edge's own wavevector, the next band of its spin lies 8.93 eV higher. Among the states within 0.1 eV of the edge, that vertical distance falls to about 7.22 eV. The other spin's edge lies about 1.51 eV higher.", "The gap of these bands, 1.13 eV, is well under HSE06's, 3.03, but HSE06 can overstate the gaps of such compounds, so either may be the nearer.", "The remaining notes are on the crystal's structure and ground state.", "The starting structure has space group Fm-3m with 10 atoms in the primitive cell.", "The search for the ground state also went on from the structure and moments of another calculation of this crystal, which had ended lower than its usual starts, and whose times aren't counted here. That calculation began from its own structure, in space group P4/mmm, which may have been a measured one."]}, "run_times": {"this_property": ["r²SCAN+U single point with band energies, 4 runs (10 atoms, 7×7×7 k-mesh, spin-polarised): from 14 s (bands at 210 k-points) to 40 s (bands at 320 k-points) on 16 vCPUs (Intel Xeon), summing to 91 s.", "BoltzTraP2, band interpolation and Boltzmann transport (10 atoms, 2 bands, 210 irreducible k-points): 5 s on 4 vCPUs (AMD EPYC).", "Together these used 25 vCPU-minutes."]}}